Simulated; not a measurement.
{"formula": "C6H4Cl2N2NiO", "space_group": "P2/c", "property": "band gap and magnetic moments under pressure", "method": {"name": "r²SCAN+rVV10, from cells of slightly less and more volume with the shape and atoms relaxed, at 0 K", "program": "dft", "known_error": "In our tests of r²SCAN on nine mostly stiff crystals without moments, the gap's dE/d ln V was on average 1.0 eV from the measured one and its dE/dP 7 meV per GPa, though a soft crystal's error per GPa can be many times that, and those tests say nothing of a magnet's slopes."}, "notes": ["Its molecules, chains or layers are only weakly bound to one another, so the modulus, and any slope per GPa, is rough.", "The remaining notes are on the crystal's structure and ground state.", "Without a U, the gap in r²SCAN+rVV10 of a compound with moments on an open d shell can be several times too narrow.", "r²SCAN+rVV10 can choose the wrong magnetic order, or give one to a crystal that really has none."], "caution": "Some of these results are doubtful; see the notes after them.", "structure": {"cell": {"a": 3.496, "b": 8.856, "c": 11.833, "beta": 95.26}, "sites": [["Ni", "2a", 0, 0, 0], ["C", "4g", 0.0283, 0.249, 0.1908], ["C", "4g", 0.0378, 0.4847, 0.6917], ["C", "4g", 0.0674, 0.3854, 0.131], ["O", "2e", 0, 0.02, 0.25], ["N", "4g", 0.0391, 0.1066, 0.157], ["H", "4g", 0.072, 0.3763, 0.6514], ["H", "4g", 0.1258, 0.3835, 0.043], ["Cl", "4g", 0.4848, 0.1646, 0.9375]], "relaxed_in": "r²SCAN+rVV10", "starting_structure": "a measured one from the Crystallography Open Database"}, "values": {"gap_slope_with_pressure_meV_per_GPa": -55.1, "gap_slope_with_log_volume_eV": 1.38, "least_direct_gap_slope_with_log_volume_eV": 0.75, "log_moment_slope_with_log_volume": 0.02, "hydrostatic_bulk_modulus_GPa": 25.0}, "ground_state": {"method": "r²SCAN+rVV10", "program": "dft", "energy_above_hull_meV_per_atom": 385, "band_gap_eV": 1.43, "magnetic_order": "antiferromagnetic"}, "notes_on_the_results": {"notes": ["With 2% less and more volume (steps of 0.02 in ln V), and the shape and atoms relaxed, in the same magnetic order, the pressure changes by +0.54 and −0.46 GPa, which is a bulk modulus of 25.0 GPa. Each 1% of volume changes a by 0.31%, b by 0.40% and c by 0.24%, and the angles too.", "The r²SCAN+rVV10 gap changes by −27 meV when squeezed and by +28 meV when stretched, so dE/d ln V is 1.38 eV and dE/dP is −55.1 meV per GPa.", "The least direct gap changes by −15 meV when squeezed and by +15 meV when stretched, so its dE/d ln V is 0.75 eV and its dE/dP is −29.9 meV per GPa.", "The integral of the spin density's size, which is 0.14 μB per atom, changes by −0.04% when squeezed and by +0.03% when stretched, so d ln m/d ln V is 0.02.", "A slope of under 1 eV in the volume is within the method's error, so even its sign is unsure."]}, "run_times": {"this_property": ["r²SCAN+rVV10 relaxation in a fixed cell, 9 runs (32 atoms, 120 k-points, spin-polarised): from 59 s (4 steps) to 1.9 min (7 steps) on 16 vCPUs (AMD EPYC), summing to 13 min.", "r²SCAN+rVV10 single point with band energies, 3 runs (32 atoms, 120 k-points, spin-polarised): from 31 s (bands at 43 k-points) to 42 s (bands at 56 k-points) on 16 vCPUs (AMD EPYC), summing to 1.9 min.", "Together these used 3.9 vCPU-hours."]}}